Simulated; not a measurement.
{"formula": "Ba2In3Sn2", "space_group": "C2/m", "property": "electric field gradients and quadrupole couplings", "method": {"name": "r²SCAN", "program": "dft", "known_error": "In our tests on 74 crystals, 83 quadrupole couplings of various elements lay typically 10% from the measured ones, and within 25% four times in five, though small ones can be far off."}, "notes": ["The gradients are for atoms at rest. Vzz is the tensor's principal value of largest size. A coupling is the size of eQVzz/h, for the isotope's tabulated quadrupole moment Q (Stone, IAEA, INDC(NDS)-0833, 2021). A site's number counts its element's sites in the structure's order.", "Spin–orbit coupling is left out, which can move the gradients at and beside In and Sn. In our tests it moved some heavy elements' by next to nothing, and Bi's in Bi₂Se₃ by over half."], "caution": "Some of these results are doubtful; see the notes after them.", "structure": {"cell": {"a": 12.278, "b": 4.906, "c": 7.964, "beta": 109.33}, "sites": [["Ba", "4i", 0.3574, 0, 0.2197], ["In", "2a", 0, 0, 0], ["In", "4i", 0.0984, 0, 0.4265], ["Sn", "4i", 0.3378, 0, 0.7324]], "relaxed_in": "r²SCAN", "starting_structure": "a calculated one from the Alexandria database"}, "values": {"sites": {"Ba": {"Vzz_1e21_V_per_m2": 4.51, "asymmetry": 0.47, "isotope": "137Ba", "quadrupole_coupling_size_MHz": 25.8, "highest_NQR_line_MHz": 13.3}, "In1": {"Vzz_1e21_V_per_m2": -18.5, "asymmetry": 0.03, "Vzz_axis": "at 65° to its shortest bond (to In)", "isotope": "115In", "quadrupole_coupling_size_MHz": 346, "highest_NQR_line_MHz": 57.6}, "In2": {"Vzz_1e21_V_per_m2": 3.91, "asymmetry": 0.15, "Vzz_axis": "at 80° to its shortest bond (to Sn)", "isotope": "115In", "quadrupole_coupling_size_MHz": 73.0, "highest_NQR_line_MHz": 12.1}, "Sn": {"Vzz_1e21_V_per_m2": -9.55, "asymmetry": 0.4}}}, "ground_state": {"method": "r²SCAN", "program": "dft", "energy_above_hull_meV_per_atom": 65, "magnetic_order": "none"}, "notes_on_the_results": {"notes": ["By Löwdin's projections, In1's p orbital along the axis of Vzz holds 0.83 electrons, and the two across it 0.52 each on average; In2's p orbital along the axis of Vzz holds 0.65 electrons, and the two across it 0.68 each on average. These counts move charge from anions to cations, so they compare only between sites with like neighbours, and to about 0.03 electron. In our tests such counts followed large changes of a gradient, but not always those of about 10%.", "At Ba and Sn, a coarser mesh of k-points may change the gradient by up to a quarter, or by 0.04 × 10²¹ V/m² where it is small."]}, "run_times": {"this_property": ["r²SCAN single point with electric field gradients, 2 runs (7 atoms): 16 s (864 k-points) and 34 s (1,944 k-points) on 16 vCPUs (AMD EPYC).", "r²SCAN single point (7 atoms, 480 k-points): 17 s on 16 vCPUs (AMD EPYC).", "Together these used 18 vCPU-minutes."]}}